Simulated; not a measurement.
{"formula": "CaAg6O8", "space_group": "Fm-3m", "property": "band gap", "method": {"name": "HSE06, without phonons or spin–orbit coupling", "program": "dft", "known_error": "In our tests HSE06 closed several narrow gaps, of up to 0.3 eV, and an optical one of 0.75 eV. A zero can also be false where the real crystal has a lower symmetry."}, "notes": ["The calculation keeps the crystal's symmetry, so it could miss a gap that needs orbitals or charges to order, or atoms to pair."], "caution": "The crystal's structure or ground state is in some doubt; see the notes after the results.", "values": {"band_gap_eV": 0.0}, "structure": {"cell": {"a": 9.912}, "sites": [["Ag", "24d", 0, 0.25, 0.25], ["Ca", "4a", 0, 0, 0], ["O", "32f", 0.1419, 0.1419, 0.1419]], "relaxed_in": "r²SCAN", "starting_structure": "a calculated one, made by putting other elements into a structure from the Materials Project or the Crystallography Open Database and relaxing it with the learned potential PET-OMat"}, "ground_state": {"method": "r²SCAN", "program": "dft", "energy_above_hull_meV_per_atom": 32, "band_gap_eV": 0.0, "magnetic_order": "none"}, "notes_on_the_results": {"notes": ["The remaining notes are on the crystal's structure and ground state.", "By the formula's charges, there are holes on its Ag or its anions, which r²SCAN may spread too far. So the real crystal may have moments or a gap, as most other salts with such holes do in our calculations."]}, "run_times": {"this_property": ["HSE06 single point with band energies (15 atoms, 4×4×4 k-mesh, bands at 4 k-points): 25 s on 16 vCPUs (AMD EPYC).", "HSE06 single point (15 atoms, 4×4×4 k-mesh): 19 s on 16 vCPUs (AMD EPYC).", "Together these used 12 vCPU-minutes."]}}